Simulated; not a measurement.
{"formula": "C12H9BrCl2N2O4", "space_group": "P-1", "property": "orbital make-up of the electronic states", "method": {"name": "r²SCAN+rVV10, with Löwdin's projections of the states", "program": "our DFT code", "known_error": "In our tests on 61 crystals, our DFT code and VASP agreed within 0.05 eV on a centre and 1 point on a share nine times in ten, but another choice of orbitals often changes a share by 10 to 60% of itself, and typically moves a centre by 0.1 eV, or by 0.3 for an early metal's d and 0.7 for a metal's p."}, "notes": ["Our DFT code projects the states on free atoms' orbitals, made orthogonal by Löwdin's method, and our own script averages over energy, so counts and shares are approximate.", "A shell's centre is the mean energy of the middle 80% of its filled states, over all its element's atoms, and its marks are the means around their 10% and 90% points. Its count includes its share of the bonds, so a formally empty shell has one too.", "Energies are from the valence-band top, and states are counted down to −12 eV. A shell may have gaps between its marks, so its centre is a mean and needn't be a level. Weight in a distant band can pull a mark far out, and the centre too.", "The shares of the highest filled and the lowest empty state are means over any states that are degenerate with them. Those within 0.3 eV can differ, since a flatter band nearby can outweigh that state.", "The rest of the states lies in shells that aren't named, such as most elements' outer s, or in no orbital, as between the atoms.", "These states are calculated without spin–orbit coupling, which would split Br 4p.", "The remaining notes are on the crystal's structure and ground state.", "In a crystal of molecules, the gap in r²SCAN+rVV10 was typically 35 to 45% narrower than by G₀W₀ in our tests."], "caution": "Some of these results are doubtful; see the notes after them.", "structure": {"cell": {"a": 7.483, "b": 8.945, "c": 11.951, "alpha": 76.07, "beta": 77.04, "gamma": 66.21}, "sites": [["C", "2i", 0.026, 0.1621, 0.0937], ["C", "2i", 0.051, 0.0575, 0.8036], ["C", "2i", 0.0512, 0.2199, 0.7443], ["C", "2i", 0.0962, 0.9882, 0.1203], ["C", "2i", 0.1049, 0.4935, 0.2588], ["C", "2i", 0.1639, 0.7809, 0.8477], ["C", "2i", 0.308, 0.1063, 0.3665], ["C", "2i", 0.3359, 0.773, 0.5544], ["C", "2i", 0.34, 0.6644, 0.3938], ["C", "2i", 0.391, 0.8957, 0.7108], ["C", "2i", 0.4476, 0.827, 0.6097], ["C", "2i", 0.4552, 0.0635, 0.2731], ["H", "2i", 0.021, 0.5248, 0.7589], ["H", "2i", 0.1025, 0.4727, 0.3526], ["H", "2i", 0.1642, 0.0974, 0.3875], ["H", "2i", 0.2422, 0.4115, 0.2173], ["H", "2i", 0.2336, 0.7799, 0.3547], ["H", "2i", 0.2637, 0.5848, 0.4474], ["H", "2i", 0.2952, 0.2042, 0.5144], ["H", "2i", 0.4502, 0.6023, 0.3268], ["H", "2i", 0.4534, 0.008, 0.2029], ["O", "2i", 0.0973, 0.6587, 0.2079], ["O", "2i", 0.1697, 0.2454, 0.661], ["O", "2i", 0.1629, 0.7915, 0.5859], ["O", "2i", 0.4463, 0.701, 0.4628], ["N", "2i", 0.2105, 0.912, 0.7847], ["N", "2i", 0.3676, 0.1729, 0.4352], ["Br", "2i", 0.3479, 0.8554, 0.0608], ["Cl", "2i", 0.1453, 0.2828, 0.0055], ["Cl", "2i", 0.3279, 0.5834, 0.8556]], "relaxed_in": "r²SCAN+rVV10", "starting_structure": "a measured one from the Crystallography Open Database"}, "values": {"filled_shells": {"C 2p": {"electrons_per_atom": 2.5, "centre_eV": -5.28, "lower_mark_eV": -9.4, "upper_mark_eV": -0.6}, "H 1s": {"electrons_per_atom": 0.6, "centre_eV": -5.77, "lower_mark_eV": -9.9, "upper_mark_eV": -2.8}, "O 2p": {"electrons_per_atom": 4.4, "centre_eV": -3.97, "lower_mark_eV": -7.7, "upper_mark_eV": -1.3}, "N 2p": {"electrons_per_atom": 3.3, "centre_eV": -6.17, "lower_mark_eV": -10.3, "upper_mark_eV": -1.1}, "Br 4p": {"electrons_per_atom": 5.0, "centre_eV": -2.81, "lower_mark_eV": -6.0, "upper_mark_eV": -1.0}, "Cl 3p": {"electrons_per_atom": 5.0, "centre_eV": -3.82, "lower_mark_eV": -7.2, "upper_mark_eV": -1.7}}, "shares_within_0.3_eV_of_the_valence_band_top_percent": {"C 2p": 71, "Cl 3p": 12, "O 2p": 9, "Br 4p": 4, "N 2p": 3, "the rest": 1}, "shares_within_0.3_eV_of_the_conduction_band_bottom_percent": {"C 2p": 60, "O 2p": 19, "N 2p": 11, "Br 4p": 2, "Cl 3p": 2, "H 1s": 1, "the rest": 5}, "shares_of_the_highest_filled_state_percent": {"C 2p": 80, "O 2p": 8, "N 2p": 6, "Br 4p": 4, "Cl 3p": 2, "the rest": 1}, "shares_of_the_lowest_empty_state_percent": {"C 2p": 61, "O 2p": 19, "N 2p": 10, "Cl 3p": 2, "Br 4p": 2, "H 1s": 1, "the rest": 5}}, "ground_state": {"method": "r²SCAN+rVV10", "program": "our DFT code", "energy_above_hull_meV_per_atom": 327, "magnetic_order": "none"}, "notes_on_the_results": {"notes": ["What a shell has below the lowest energy that is counted, as in the 2s bands of N, O and F, is left out, so its count can be short. That limit may run through a band here, so the marks and centres of N 2p may depend on it."]}, "run_times": {"this_property": ["Our DFT code, r²SCAN+rVV10 single point with density of states (60 atoms, 36 k-points, 280-point k-mesh for the density of states): 6.0 min on 16 vCPUs (Intel Xeon)."]}}